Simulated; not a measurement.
{"formula": "ZrAuZn2", "space_group": "Cmcm", "property": "Mössbauer parameters", "of": {"nucleus": "197Au"}, "method": {"name": "r²SCAN", "program": "dft", "known_error": "Those of linear gold(I) were 11 to 38% too small, and those of square-planar gold(III) up to 1.9 mm/s off, most of all where the measured one is near zero."}, "notes": ["Spin–orbit coupling is left out, which can move the gradients at and beside Au. In our tests it moved some heavy elements' by next to nothing, and Bi's in Bi₂Se₃ by over half.", "The line was fitted to shifts from −1.47 to +2.45 mm/s, so one outside that range may be further off."], "structure": {"cell": {"a": 4.319, "b": 9.845, "c": 6.377}, "sites": [["Zr", "4c", 0, 0.0864, 0.25], ["Au", "4c", 0, 0.7952, 0.25], ["Zn", "8f", 0, 0.3805, 0.0531]], "relaxed_in": "r²SCAN", "starting_structure": "a calculated one from the Alexandria database"}, "values": {"sites": {"Au": {"isomer_shift_mm_per_s": null, "quadrupole_splitting_mm_per_s": 1.25, "Vzz_1e21_V_per_m2": 11.2, "asymmetry": 0.59, "Vzz_axis": "along c"}}}, "ground_state": {"method": "r²SCAN", "program": "dft", "energy_above_hull_meV_per_atom": 0, "magnetic_order": "none"}, "notes_on_the_results": {"notes": ["The parameters are for atoms at rest. Velocities are for the γ ray of 77.3 keV. The splitting has the sign of eQVzz, for the ground level's tabulated quadrupole moment Q of +547 mb (Stone, IAEA, INDC(NDS)-0833, 2021).", "At Au the isomer shift comes out as +4.23 mm/s.", "By Löwdin's projections in the DFT code, Au's d orbitals hold 9.62 electrons, and dxy + dx²−y² − (dxz + dyz)/2 − dz² is −0.04, with z along the axis of Vzz. These counts move charge from anions to cations, so they compare only between sites with like neighbours, and to about 0.03 electron. A positive imbalance makes Vzz more positive, but uneven p orbitals, which aren't counted, often outweigh it.", "The isomer shift is against a source in Pt, from the density at the nucleus by a straight line that is fitted to the measured shifts of 12 sites. It misses those by nearly a fifth of their range, so the shift isn't given as a value."]}, "run_times": {"this_property": ["r²SCAN single point with electric field gradients (8 atoms, 3,000 k-points): 2.1 min on 4 vCPUs (Intel Xeon).", "r²SCAN single point with electric field gradients on a coarser k-mesh as a check (8 atoms, 1,350 k-points): 72 s on 4 vCPUs (Intel Xeon).", "r²SCAN single point (8 atoms, 600 k-points): 52 s on 4 vCPUs (Intel Xeon).", "Together these used 17 vCPU-minutes."]}}